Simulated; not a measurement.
{"formula": "BiTa3O9", "space_group": "P2_1/m", "property": "point defect", "of": {"defect": "O vacancy", "site": ["O", "2e", 0.087, 0.25, 0.9838]}, "method": {"name": "HSE06 supercell at one k-point, with the atoms held where r²SCAN left them after a search in PBEsol, and corrected for its size", "program": "VASP 6.6.1, with our DFT code for the band gap and the permittivities, and pydefect 0.10.1 for the correction", "known_error": "Seven anion vacancies' levels were 0.5 eV from measured ones on average."}, "notes": ["The remaining notes are on the crystal's structure and ground state.", "With spin–orbit coupling a gap in r²SCAN is usually too narrow, so it needn't be nearer the real one than the gap without."], "caution": "Some of these results are doubtful; see the notes after them.", "structure": {"cell": {"a": 5.393, "b": 7.545, "c": 8.25, "beta": 92.55}, "sites": [["Bi", "2e", 0.0409, 0.25, 0.438], ["Ta", "2a", 0, 0, 0], ["Ta", "4f", 0.4729, 0.0062, 0.6995], ["O", "2e", 0.087, 0.25, 0.9838], ["O", "2e", 0.3518, 0.25, 0.6601], ["O", "2e", 0.435, 0.25, 0.3122], ["O", "4f", 0.1573, 0.5563, 0.789], ["O", "4f", 0.2664, 0.537, 0.4681], ["O", "4f", 0.3176, 0.55, 0.1228]], "relaxed_in": "r²SCAN", "starting_structure": "a calculated one from the Alexandria database"}, "values": {"host_band_gap_eV": 4.25, "stable_charges": [2, 1, 0], "further_charges_may_be_stable": true, "transition_levels": [{"charges": "+2/+1", "above_valence_band_eV": 4.25, "below_conduction_band_eV": 0.0, "kind": "shallow donor"}, {"charges": "+1/0", "above_valence_band_eV": null, "below_conduction_band_eV": null}]}, "ground_state": {"method": "r²SCAN", "program": "our DFT code", "energy_above_hull_meV_per_atom": 11, "magnetic_order": "none"}, "notes_on_the_results": {"notes": ["By its imaginary polar vibration the perfect crystal would distort at 0 K, and these numbers are for the undistorted form.", "Charges from +2 to 0 were calculated, in a supercell of 104 atoms whose images lie 11.2 Å apart. There, at one mean-value k-point, away from Γ, VASP relaxed seven defect structures with PBEsol, and then, with r²SCAN, the best at each charge that the defect held. A relaxation stops, often at its first step in the second functional, once it is predicted to gain under 4 meV more in the first or 8 meV in the second, and that gain is counted. One that runs out of steps may have up to 50 meV left. The size correction (after Kumagai and Oba) uses a static permittivity taken as 45 to over 200 by axis. In our DFT code's perturbation theory with r²SCAN a polar vibration is imaginary, at 64i cm⁻¹, so the crystal has no static permittivity of its own, and that vibration is taken as real and very soft. Of three sites it is on the one that is lowest at a charge of +2, by 0.90 and 1.21 eV in PBEsol. Its other charges were started only there, and on another site its levels may differ. Of the six sites that O has, only three were calculated.", "VASP then ran HSE06 on two of the defect's structures and on the perfect cell, with the atoms held. Those are the states that were stable in r²SCAN or might become so, and the hybrid hasn't tested any other charge. The valence-band top is the perfect cell's highest level, moved by r²SCAN's step from its k-point to the true top, and the gap of 4.3 eV is HSE06's by our DFT code. These values leave out spin–orbit coupling, which narrows the ground state's gap by 0.20 eV.", "As the Fermi level rises through the gap, the defect's charge goes from +2 to +1, then 0. (+2/+1) is shallow: no deeper state of its electron was found, and a hydrogen-like model with a calculated band mass of 0.88 free-electron masses binds it by under 0.01 eV. (+1/0) isn't settled: at a charge of 0, its electron might trap itself in so polar a crystal, and no distortion that would trap it was calculated. It isn't known whether the defect can turn negative.", "Counting from the valence-band top, the study from r²SCAN's energies, in the same gap, has (+2/+1) at 4.20 eV; (+1/0) not settled. That study's energy at a charge of +1 isn't plain r²SCAN's, whose self-interaction tends to spread a carrier. The trapped electron's energy is taken from its orbital, as calculated in the same structure without that carrier. Not all of that study's levels are settled.", "At a charge of +2, its 2 nearest Ta (at first 1.95 Å away) move about 0.35 Å outwards.", "A shallow level's depth isn't the hybrid's own, since the model takes its mass and permittivity from the study in r²SCAN. In such a compound of Bi and Ta, HSE06's gap may be too wide as well as too narrow, and the levels' depths err with it.", "The remaining notes are on the crystal's structure and ground state.", "Without spin–orbit coupling, a wide gap in r²SCAN of an oxide of Bi is typically within about 10% of the measured edge of absorption."]}, "run_times": {"this_property": ["Our DFT code, HSE06 single point with band energies (26 atoms, 16 k-points, bands at 3 k-points): 1.7 min on 16 vCPUs (AMD EPYC).", "Our DFT code, r²SCAN single point with band energies (26 atoms, 60 k-points, bands at 4 k-points): 9 s on 16 vCPUs (AMD EPYC).", "Our DFT code, r²SCAN DFPT Γ-point phonons, permittivity and Born charges with their ground state (26 atoms, 24 k-points, further k-points of its own for the field's response): 83 s on 16 vCPUs (AMD EPYC).", "pydefect, finite-size charge corrections, 11 runs: 2 to 11 s each on 4 vCPUs (AMD EPYC), summing to 37 s.", "Its runs, timed or not, include those on the perfect crystal, and the semilocal search for the defect's structures."]}}